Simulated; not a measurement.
{"formula": "Pb2GdAl3O8", "space_group": "Pn-3m", "property": "infrared spectrum", "method": {"name": "r²SCAN, from the harmonic vibrations at Γ and the Born charges, with those charges from Berry phases, and with the electronic permittivity in HSE06", "program": "dft", "known_error": "In our tests of r²SCAN on 200 measured infrared and Raman lines of 41 crystals, half of the frequencies were within 1.6% and nine in ten within 7%, soft ones worst, but no intensity was compared with a measurement; none of those tests was on a magnet."}, "notes": ["In our tests HSE06's electronic permittivity was 5% below the measured one in MnO, and 7 to 25% below PBEsol+U's in four oxides.", "Only a few kinds of bond are examined in naming a mode's motion, so it may also stretch others.", "The lines are at their harmonic, transverse frequencies. Stability away from Γ wasn't calculated. Intensities are areas, averaged over directions and for a mole of the formula as it's written. A relative one has the largest as 100, and is null where symmetry forbids the line. Only the main shares of the kinetic energy are given.", "The values leave out spin–orbit coupling.", "The remaining notes are on the crystal's structure and ground state.", "The gap in r²SCAN is typically 20 to 30% too narrow, by our tests.", "With spin–orbit coupling a gap in r²SCAN is usually too narrow, so it needn't be nearer the real one than the gap without.", "r²SCAN can choose the wrong magnetic order, or give one to a crystal that really has none."], "caution": "The crystal's structure or ground state is in some doubt; see the notes after the results.", "structure": {"origin_choice": 2, "cell": {"a": 9.484}, "sites": [["Pb", "8e", 0.3836, 0.3836, 0.3836], ["Gd", "4b", 0, 0, 0], ["Al", "12f", 0.5, 0.25, 0.75], ["O", "8e", 0.1393, 0.1393, 0.1393], ["O", "24k", 0.0923, 0.0923, 0.7641]], "relaxed_in": "r²SCAN", "starting_structure": "a measured one from the Crystallography Open Database"}, "values": {"infrared_active_lines": 13, "strongest_line_cm-1": 330, "its_intensity_km_per_mol": 4501, "total_intensity_km_per_mol": 9714, "highest_polar_longitudinal_frequency_cm-1": 953, "lines": [{"frequency_cm-1": 29, "symmetry": "T1u", "relative_intensity": 0, "raman_active": false, "kinetic_energy": "O 52%, Gd 30%"}, {"frequency_cm-1": 35, "symmetry": "A2u", "relative_intensity": null, "raman_active": false, "kinetic_energy": "O 89%"}, {"frequency_cm-1": 48, "symmetry": "T2g", "relative_intensity": null, "raman_active": true, "kinetic_energy": "Pb 85%"}, {"frequency_cm-1": 48, "symmetry": "T2u", "relative_intensity": null, "raman_active": false, "kinetic_energy": "Pb 85%"}, {"frequency_cm-1": 52, "symmetry": "T1g", "relative_intensity": null, "raman_active": false, "kinetic_energy": "Pb 96%"}, {"frequency_cm-1": 62, "symmetry": "T1u", "relative_intensity": 3, "raman_active": false, "kinetic_energy": "O 41%, Pb 36%, Al 17%"}, {"frequency_cm-1": 73, "symmetry": "Eu", "relative_intensity": null, "raman_active": false, "kinetic_energy": "Pb 76%, Gd 23%"}, {"frequency_cm-1": 80, "symmetry": "Eg", "relative_intensity": null, "raman_active": true, "kinetic_energy": "Pb 100%"}, {"frequency_cm-1": 86, "symmetry": "T1g", "relative_intensity": null, "raman_active": false, "kinetic_energy": "O 73%, Al 26%"}, {"frequency_cm-1": 88, "symmetry": "T1u", "relative_intensity": 0, "raman_active": false, "kinetic_energy": "Pb 70%, Gd 20%"}, {"frequency_cm-1": 93, "symmetry": "T2g", "relative_intensity": null, "raman_active": true, "kinetic_energy": "O 81%"}, {"frequency_cm-1": 104, "symmetry": "T2u", "relative_intensity": null, "raman_active": false, "kinetic_energy": "Gd 85%"}, {"frequency_cm-1": 109, "symmetry": "T2g", "relative_intensity": null, "raman_active": true, "kinetic_energy": "Pb 98%"}, {"frequency_cm-1": 110, "symmetry": "T1u", "relative_intensity": 15, "raman_active": false, "kinetic_energy": "Gd 48%, O 38%"}, {"frequency_cm-1": 120, "symmetry": "A2u", "relative_intensity": null, "raman_active": false, "kinetic_energy": "Pb 65%, Gd 27%"}, {"frequency_cm-1": 121, "symmetry": "Eu", "relative_intensity": null, "raman_active": false, "kinetic_energy": "Gd 75%, Pb 23%"}, {"frequency_cm-1": 147, "symmetry": "A1g", "relative_intensity": null, "raman_active": true, "kinetic_energy": "Pb 99%"}, {"frequency_cm-1": 159, "symmetry": "T1u", "relative_intensity": 0, "raman_active": false, "kinetic_energy": "Gd 61%, Pb 23%, O 16%"}, {"frequency_cm-1": 163, "symmetry": "T2u", "relative_intensity": null, "raman_active": false, "kinetic_energy": "O 75%, Al 25%"}, {"frequency_cm-1": 173, "symmetry": "A2u", "relative_intensity": null, "raman_active": false, "kinetic_energy": "Gd 58%, Pb 34%"}, {"frequency_cm-1": 183, "symmetry": "T1g", "relative_intensity": null, "raman_active": false, "kinetic_energy": "O 56%, Al 43%"}, {"frequency_cm-1": 189, "symmetry": "T2g", "relative_intensity": null, "raman_active": true, "kinetic_energy": "O 84%, Al 16%"}, {"frequency_cm-1": 196, "symmetry": "A2g", "relative_intensity": null, "raman_active": false, "kinetic_energy": "Al 76%, O 24%"}, {"frequency_cm-1": 205, "symmetry": "Eg", "relative_intensity": null, "raman_active": true, "kinetic_energy": "O 100%"}, {"frequency_cm-1": 215, "symmetry": "T1u", "relative_intensity": 0, "raman_active": false, "kinetic_energy": "O 83%"}, {"frequency_cm-1": 242, "symmetry": "T2u", "relative_intensity": null, "raman_active": false, "kinetic_energy": "O 88%"}, {"frequency_cm-1": 256, "symmetry": "Eu", "relative_intensity": null, "raman_active": false, "kinetic_energy": "O 99%"}, {"frequency_cm-1": 262, "symmetry": "T2u", "relative_intensity": null, "raman_active": false, "kinetic_energy": "O 80%, Al 19%"}, {"frequency_cm-1": 265, "symmetry": "T1g", "relative_intensity": null, "raman_active": false, "kinetic_energy": "O 95%"}, {"frequency_cm-1": 273, "symmetry": "T1u", "relative_intensity": 2, "raman_active": false, "kinetic_energy": "O 97%"}, {"frequency_cm-1": 274, "symmetry": "T2g", "relative_intensity": null, "raman_active": true, "kinetic_energy": "O 94%"}, {"frequency_cm-1": 299, "symmetry": "Eg", "relative_intensity": null, "raman_active": true, "kinetic_energy": "O 100%"}, {"frequency_cm-1": 312, "symmetry": "A1g", "relative_intensity": null, "raman_active": true, "kinetic_energy": "O 100%"}, {"frequency_cm-1": 313, "symmetry": "Eu", "relative_intensity": null, "raman_active": false, "kinetic_energy": "Al 62%, O 38%"}, {"frequency_cm-1": 317, "symmetry": "Eu", "relative_intensity": null, "raman_active": false, "kinetic_energy": "O 83%, Al 16%"}, {"frequency_cm-1": 330, "symmetry": "T1g", "relative_intensity": null, "raman_active": false, "kinetic_energy": "O 67%, Al 33%"}, {"frequency_cm-1": 330, "symmetry": "T1u", "relative_intensity": 100, "raman_active": false, "kinetic_energy": "O 85%"}, {"frequency_cm-1": 348, "symmetry": "T2g", "relative_intensity": null, "raman_active": true, "kinetic_energy": "O 92%"}, {"frequency_cm-1": 373, "symmetry": "T1g", "relative_intensity": null, "raman_active": false, "kinetic_energy": "Al 54%, O 46%"}, {"frequency_cm-1": 379, "symmetry": "T2u", "relative_intensity": null, "raman_active": false, "kinetic_energy": "O 63%, Al 36%"}, {"frequency_cm-1": 381, "symmetry": "T1u", "relative_intensity": 3, "raman_active": false, "kinetic_energy": "O 69%, Al 31%"}, {"frequency_cm-1": 382, "symmetry": "T2g", "relative_intensity": null, "raman_active": true, "kinetic_energy": "O 83%"}, {"frequency_cm-1": 395, "symmetry": "Eg", "relative_intensity": null, "raman_active": true, "kinetic_energy": "O 97%"}, {"frequency_cm-1": 398, "symmetry": "Eu", "relative_intensity": null, "raman_active": false, "kinetic_energy": "O 98%"}, {"frequency_cm-1": 400, "symmetry": "T1u", "relative_intensity": 1, "raman_active": false, "kinetic_energy": "O 93%"}, {"frequency_cm-1": 413, "symmetry": "A2u", "relative_intensity": null, "raman_active": false, "kinetic_energy": "O 97%"}, {"frequency_cm-1": 424, "symmetry": "A1g", "relative_intensity": null, "raman_active": true, "kinetic_energy": "O 100%"}, {"frequency_cm-1": 472, "symmetry": "T2g", "relative_intensity": null, "raman_active": true, "kinetic_energy": "O 91%"}, {"frequency_cm-1": 476, "symmetry": "A2u", "relative_intensity": null, "raman_active": false, "kinetic_energy": "O 96%"}, {"frequency_cm-1": 486, "symmetry": "Eg", "relative_intensity": null, "raman_active": true, "kinetic_energy": "Al 88%"}, {"frequency_cm-1": 503, "symmetry": "T2u", "relative_intensity": null, "raman_active": false, "kinetic_energy": "Al 65%, O 34%"}, {"frequency_cm-1": 533, "symmetry": "A1g", "relative_intensity": null, "raman_active": true, "kinetic_energy": "O 100%"}, {"frequency_cm-1": 547, "symmetry": "T2g", "relative_intensity": null, "raman_active": true, "kinetic_energy": "O 53%, Al 46%"}, {"frequency_cm-1": 558, "symmetry": "A2u", "relative_intensity": null, "raman_active": false, "kinetic_energy": "Al 98%"}, {"frequency_cm-1": 576, "symmetry": "T1u", "relative_intensity": 11, "raman_active": false, "kinetic_energy": "Al 88%"}, {"frequency_cm-1": 591, "symmetry": "T1g", "relative_intensity": null, "raman_active": false, "kinetic_energy": "Al 91%", "motion": "stretches Al–O"}, {"frequency_cm-1": 663, "symmetry": "T1u", "relative_intensity": 6, "raman_active": false, "kinetic_energy": "Al 84%, O 16%", "motion": "stretches Al–O"}, {"frequency_cm-1": 671, "symmetry": "T2g", "relative_intensity": null, "raman_active": true, "kinetic_energy": "Al 73%, O 27%", "motion": "stretches Al–O"}, {"frequency_cm-1": 860, "symmetry": "A2g", "relative_intensity": null, "raman_active": false, "kinetic_energy": "O 76%, Al 24%", "motion": "stretches Al–O"}, {"frequency_cm-1": 881, "symmetry": "T1g", "relative_intensity": null, "raman_active": false, "kinetic_energy": "O 76%, Al 24%", "motion": "stretches Al–O"}, {"frequency_cm-1": 903, "symmetry": "T1u", "relative_intensity": 74, "raman_active": false, "kinetic_energy": "O 75%, Al 25%", "motion": "stretches Al–O"}, {"frequency_cm-1": 923, "symmetry": "T2u", "relative_intensity": null, "raman_active": false, "kinetic_energy": "O 78%, Al 22%", "motion": "stretches Al–O"}, {"frequency_cm-1": 933, "symmetry": "Eu", "relative_intensity": null, "raman_active": false, "kinetic_energy": "O 80%, Al 19%", "motion": "stretches Al–O"}, {"frequency_cm-1": 941, "symmetry": "A1u", "relative_intensity": null, "raman_active": false, "kinetic_energy": "O 100%", "motion": "stretches Al–O"}, {"frequency_cm-1": 955, "symmetry": "Eg", "relative_intensity": null, "raman_active": true, "kinetic_energy": "O 91%", "motion": "stretches Al–O"}, {"frequency_cm-1": 957, "symmetry": "T1g", "relative_intensity": null, "raman_active": false, "kinetic_energy": "O 75%, Al 25%", "motion": "stretches Al–O"}, {"frequency_cm-1": 989, "symmetry": "T2g", "relative_intensity": null, "raman_active": true, "kinetic_energy": "O 80%, Al 20%", "motion": "stretches Al–O"}, {"frequency_cm-1": 991, "symmetry": "T2u", "relative_intensity": null, "raman_active": false, "kinetic_energy": "O 79%, Al 21%", "motion": "stretches Al–O"}]}, "ground_state": {"method": "r²SCAN", "program": "dft", "energy_above_hull_meV_per_atom": 22, "magnetic_order": "ferromagnetic", "kind_of_order_is_decided_in_this_method": false}, "notes_on_the_results": {"notes": ["By symmetry, the optical modes are 4A1g + 6Eg + 11T2g, seen in Raman spectra alone; 13T1u, seen in infrared spectra alone; and A1u + 2A2g + 6A2u + 7Eu + 9T1g + 9T2u, seen in neither.", "The Born charges, as means over directions and each element's atoms, are 2.72 for Pb, 4.02 for Gd, 2.58 for Al and −2.15 for O. A line's dipole needn't follow from the mean Born charges, since their principal values run from 2.25 to 3.66 for Pb, from 1.91 to 3.16 for Al and from −3.00 to −1.67 for O. A flat surface's strongest phonon polariton, at which the permittivity is −1, lies at 941 cm⁻¹, and most of its motion is that of lines of higher frequency than the one at 330 cm⁻¹.", "The remaining notes are on the crystal's structure and ground state.", "The magnetic order is undecided, since the lowest states are too close to rank with confidence.", "The ground state's band edges weren't searched for again with spin–orbit coupling, so its gap with that may be too wide."]}, "run_times": {"this_property": ["r²SCAN finite-difference Γ-point phonons with their ground state (56 atoms, 3×3×3 k-mesh, spin-polarised): 10 min on 16 vCPUs (AMD EPYC).", "r²SCAN single point with Berry-phase polarisation, 12 runs (56 atoms, 3×3×3 k-mesh, spin-polarised): 17 to 65 s each on 16 vCPUs (AMD EPYC), summing to 9.4 min.", "HSE06 single point (56 atoms, 4 k-points, spin-polarised): 49 s on 16 vCPUs (AMD EPYC).", "HSE06 DFPT permittivity and Born charges with their ground state (56 atoms, 4 k-points, further k-points of its own for the field's response, spin-polarised): 8.0 min on 32 vCPUs (AMD EPYC).", "Together these used 9.7 vCPU-hours."]}}